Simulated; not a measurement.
{"formula": "CrSnIrO6", "space_group": "P4_2nm", "property": "refractive index and optical absorption", "method": {"name": "r²SCAN+U by independent particles, moved to HSE06's gap, without excitons, local fields, phonons or spin–orbit coupling", "program": "dft", "known_error": "We have no test on magnets, and in our tests on 54 other crystals with direct gaps over 1.2 eV, it missed the refractive index measured below the gap by 3% on average."}, "notes": ["Spin–orbit coupling, which is left out, may change the gap and this spectrum.", "The onsets share the error of HSE06's gap. In our tests on 44 magnetic insulators of 3d metals, HSE06 missed the measured gap, mostly an edge of absorption, by 0.7 eV on average, and was usually too wide.", "The remaining notes are on the crystal's structure and ground state.", "The magnetic orders were compared without spin–orbit coupling, which is strong on Ir, and can change which is lowest.", "r²SCAN+U can choose the wrong magnetic order, or give one to a crystal that really has none."], "caution": "Some of these results are doubtful; see the notes after them.", "values": {"refractive_index_at_long_wavelengths": 2.93, "electronic_permittivity": 8.6, "refractive_index_at_589_nm": 3.12, "refractive_index_at_589_nm_by_polarisation": {"across c": 2.93, "along c": 3.49}, "birefringence_at_long_wavelengths": 0.023, "birefringence_at_589_nm": 0.563, "abbe_number": null, "onset_of_direct_absorption_at_1_per_μm_eV": 1.17, "onset_above_band_gap_eV": 0.01, "onset_of_direct_absorption_at_10_per_μm_eV": 1.21, "direct_absorption_at_589_nm_per_μm": 21, "efficiency_of_an_ideal_solar_cell_0.5_μm_thick_by_direct_absorption_percent": 33.2}, "structure": {"cell": {"a": 4.579, "c": 9.359}, "sites": [["Cr", "2a", 0, 0, 0], ["Sn", "2a", 0, 0, 0.3311], ["Ir", "2a", 0, 0, 0.6648], ["O", "4c", 0.1847, 0.1847, 0.8332], ["O", "4c", 0.1966, 0.1966, 0.5036], ["O", "4c", 0.1998, 0.1998, 0.1601]], "relaxed_in": "r²SCAN+U (U = 1 eV on Cr)", "starting_structure": "a calculated one from the Alexandria database"}, "ground_state": {"method": "r²SCAN+U", "program": "dft", "energy_above_hull_meV_per_atom": 43, "magnetic_order": "ferrimagnetic"}, "notes_on_the_results": {"notes": ["Every transition is moved up by 0.91 eV, which makes the least direct gap 1.17 eV, as in HSE06. That is also its band gap, to within 0.02 eV.", "The transition across r²SCAN+U's least direct gap, at M, is weak: its Kane energy 2|p|²/m is 0.18 eV, as a mean over polarisations (0.27 across c and 0.00 along c). Several states lie at each end, and the Kane energy is summed over those at one end. The first transition at that point whose mean Kane energy is 1 eV or more lies 1.57 eV higher. But absorption is strong just above that gap, so the transition across the least direct gap doesn't describe the edge.", "The polarisations' onsets lie close together: their spread, from where one reaches 1 per μm to where all do, is 0.06 eV.", "Up to 8 eV, the mean ε₂, smoothed, has peaks of 6.2 at 1.3 eV, 7.3 at 2.2 eV, 3.6 at 3.6 eV and 8.0 at 7.5 eV.", "Light of 589 nm lies above the direct gap, so the index there is the real part of a complex one, which we haven't tested and which can change fast with the wavelength. The mean index doesn't rise from 656 nm to 486, where it is 3.12 and 2.08, so it has no Abbe number.", "Sunlight (AM1.5G) offers 41.6 mA/cm² above the band gap of 1.17 eV, of which a film 500 nm thick on a mirror, with no reflection at its front, absorbs 41.4. With only the radiative loss of a perfect absorber with that gap, a film's efficiency would be 33.2%. That is as uncertain as the absorption near the edge.", "The shift exceeds the gap that it corrects, so the strength of the absorption near the edge is uncertain. Where that absorption is strong, the index is uncertain too, even at long wavelengths. In a magnet one shift for all transitions is crude, and those within an ion's own shell, which colour many such crystals, are missing. If p, d or f levels of Ir form a band edge, spin–orbit coupling mixes them, which can brighten a weak or forbidden transition, though not one that parity forbids.", "HSE06 can hold up moments and open a false gap in a compound of a 4d or 5d metal that is really a metal, as many ruthenates and molybdates are.", "The remaining notes are on the crystal's structure and ground state.", "The crystal has moments on Ir, which has no U, and in our tests on such compounds so narrow a gap in r²SCAN+U was typically a seventh of HSE06's."]}, "run_times": {"this_property": ["HSE06 single point with band energies (18 atoms, 75 k-points, bands at 6 k-points, spin-polarised): 97 s on 16 vCPUs (AMD EPYC).", "r²SCAN+U single point with independent-particle optics, 2 runs (18 atoms, 512 k-points, spin-polarised): 64 s (1 k-point for the optics, 41 empty bands) and 17 min (67 empty bands) on 16 vCPUs (AMD EPYC).", "Together these used 5.1 vCPU-hours."]}}